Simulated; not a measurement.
{"formula": "CsMn2V2O7Cl", "space_group": "Pma2", "property": "surface energy and band edges", "of": {"face": "(0 0 1)", "terminations": ["Mn, with Cl at 0.72 Å beneath it as cut", "Cs, with 2 O at 1.80 Å beneath it as cut"]}, "method": {"name": "r²SCAN+U (U = 1.7 eV on Mn and 1 eV on V) on a slab, with HSE06 for the band edges that are marked so", "program": "dft", "known_error": "Magnets with a gap are untested, and on ten faces of other crystals ionisation energies were on average 0.8 eV too low in r²SCAN and 0.4 eV off in HSE06, and up to 1.7 and 1.1 too low. No slab in those tests had a U."}, "notes": ["The slab was started in the crystal's magnetic order, and no other was tried at the face.", "The band edges are the crystal's own, and leave out the face's states in the gap, which either side may hold.", "The moments are sizes, for each element's outermost atoms, however deep those lie. Each is within a sphere whose radius is about 0.4 of its atom's shortest bond, so a change in that bond at the face changes the value by that alone.", "The cut isn't flat, but goes round some atoms.", "The cut breaks 16.9 Cs–O (3.42 to 3.94 Å), 4.8 Cs–Cl (3.78 Å), 4.8 Mn–O (2.16 Å) and 2.4 Mn–Cl (2.75 Å) bonds per nm², for the two new faces together.", "The slab's two sides differ, so its energy and stress are their means, and any pair of numbers is in the order of the terminations.", "With a U, the d or f electrons at a face may have several states, and no other was sought.", "The slab is bare and stoichiometric. A learned potential (PET-OMat) chose its cut and starting positions, from which r²SCAN+U relaxed it, with its middle held. A reconstruction may have been missed.", "The remaining notes are on the crystal's structure and ground state.", "In our tests on oxides of divalent Mn or Ni, the gap in r²SCAN with a U was mostly too narrow, by up to 1.8 eV.", "r²SCAN+U can choose the wrong magnetic order, or give one to a crystal that really has none."], "structure": {"cell": {"a": 14.924, "b": 5.546, "c": 5.311}, "sites": [["Cs", "2c", 0.25, 0.0393, 0], ["Mn", "2a", 0, 0, 0.4132], ["Mn", "2b", 0, 0.5, 0.0308], ["V", "4d", 0.1366, 0.5178, 0.5061], ["O", "2c", 0.25, 0.4246, 0.4539], ["O", "4d", 0.0688, 0.3259, 0.3379], ["O", "4d", 0.1139, 0.5027, 0.815], ["O", "4d", 0.1203, 0.8006, 0.4036], ["Cl", "2a", 0, 0, 0.8958]], "relaxed_in": "r²SCAN+U (U = 1.7 eV on Mn and 1 eV on V)", "starting_structure": "a calculated one from the Materials Project", "slab": {"atoms": 156, "thickness_A": 15.9, "surface_cell": {"a": 11.09, "b": 14.92, "gamma": 90.0}}}, "values": {"mean_surface_energy_J_per_m2": 0.49, "ionisation_energy_eV": [5.2, 3.45], "electron_affinity_eV": [3.01, 1.26], "ionisation_energy_hse06_eV": [5.76, 4.03], "electron_affinity_hse06_eV": [2.6, 0.87], "filled_surface_states_above_valence_top_eV": 0.35, "mean_tensile_surface_stress_averaged_over_directions_N_per_m": -0.7, "outer_atoms_move_out_from_slab_middle_A": [{"Mn": -0.5}, {"Cs": -0.52}], "moment_within_spheres_of_topmost_atoms_μB": [{"Mn": 3.9}, {"Mn": 4.06}], "their_moment_within_spheres_in_the_crystal_μB": [{"Mn": 4.09}, {"Mn": 4.14}]}, "ground_state": {"method": "r²SCAN+U", "program": "dft", "energy_above_hull_meV_per_atom": 3, "magnetic_order": "antiferromagnetic"}, "run_times": {"this_property": ["The learned potential PET-OMat, first guess at the structure, which DFT may not use (52 atoms): 13 s on 4 vCPUs (AMD EPYC).", "The learned potential PET-OMat, screening and relaxations of candidate slabs, 5 runs: from 11 s (at most 96 atoms) to 20 min (at most 200 atoms, 11 faces) on 16 vCPUs (AMD EPYC), summing to 27 min.", "r²SCAN+U single point, 15 runs (spin-polarised): from 29 s (52 atoms, 20 k-points) to 13 min (156 atoms, 4 k-points, cell with vacuum) on 16 vCPUs, summing to 49 min.", "r²SCAN+U single point (104 atoms, 64 k-points, spin-polarised, cell with vacuum): 18 min on 32 vCPUs (Intel Xeon).", "r²SCAN+U relaxation in a fixed cell, 6 runs (spin-polarised, cell with vacuum): from 2.8 min (52 atoms, 9 k-points, 6 steps) to 16 min (156 atoms, 4 k-points, 8 steps) on 16 vCPUs (Intel Xeon), summing to 51 min.", "r²SCAN+U single point with band energies, 4 runs (spin-polarised): from 36 s (52 atoms, 8 k-points, bands at 1 k-point) to 19 min (156 atoms, 4 k-points, bands at 14 k-points, cell with vacuum) on 16 vCPUs (Intel Xeon), summing to 46 min.", "HSE06 single point with band energies (52 atoms, 8 k-points, bands at 2 k-points, spin-polarised): 2.7 min on 32 vCPUs (Intel Xeon).", "HSE06 single point, 3 runs (spin-polarised, cell with vacuum): from 2.7 min (52 atoms, 4 k-points) to 13 min (104 atoms, 2 k-points) on 16 vCPUs (Intel Xeon), summing to 27 min.", "Together these used 64 vCPU-hours.", "These runs were for 3 cuts of its faces together."]}}